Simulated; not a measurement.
{"formula": "RbFeUS3", "space_group": "Cmcm", "property": "relaxed structure and formation energy", "method": {"name": "r²SCAN", "program": "dft", "known_error": "On compounds of Pa to Cm in our tests, with or without rVV10, it missed over 50 measured formation enthalpies by 0.07 to 0.08 eV per atom and 147 volumes by 2.2% on average. Its competing phases and elements may have used any of our builds. Put on one zero, their energies agreed within 0.13 meV per atom in nine of ten, but about one magnetic run in fifty ended in another state."}, "notes": ["A learned potential took the relaxation's first steps, and DFT finished it. No distortion of lower symmetry was looked for, except any that an order of spins or orbitals brings, so the crystal may be unstable against one.", "The values with spin–orbit coupling rest on a further run, with no atom moved and the spins started along c. All the others leave it out. With Pa to Cm we haven't tested the coupling's effect on the formation energy against measurement, and it can differ much between functionals and between programs.", "The hull is built from a list of measured and predicted phases of these elements, in the same method. Most of those were relaxed by a learned potential and then loosely by DFT, which in a few left the potential's cell as it was.", "In our tests the cohesive energies of 22 transition metals missed by 0.4 eV per atom on average, and a compound carries its elements' errors in proportion.", "In our tests the cohesive energies of Th to Cm missed by up to 1 eV per atom.", "The states at the Fermi level are averaged over about 0.1 eV.", "A label such as S1 counts that element's sites, in the structure's order.", "Our list of phases has no other structure of this formula, so none was compared.", "A partly filled 5f shell has several states in r²SCAN, and a calculation can end in one that is up to 0.1 eV per atom above the lowest, with another gap and another ranking of the magnetic orders.", "The moments on uranium are the spins alone, without the orbital moment, which opposes the spin and is usually as large or larger. The real moments on uranium, and their order, may be quite different, or they may vanish.", "Uranium has no stable isotope, so this crystal is radioactive.", "r²SCAN puts the filled 5f levels of uranium too high and the empty ones too low, which can close a gap, and then makes its magnetic order unreliable.", "Without a U, r²SCAN can turn an insulating sulfide or selenide with moments into a metal, as r²SCAN did GaV₄S₈ in our tests, though most such metals had no gap in HSE06 either.", "r²SCAN can give a metal moments that are too large, or that the real one lacks, and can choose the wrong order."], "caution": "Some of these results are doubtful; see the notes after them.", "structure": {"cell": {"a": 4, "b": 14.825, "c": 10.27}, "sites": [["Rb", "4c", 0, 0.2574, 0.25], ["Fe", "4c", 0, 0.5272, 0.25], ["U", "4a", 0, 0, 0], ["S", "4c", 0, 0.9378, 0.25], ["S", "8f", 0, 0.3826, 0.5667]], "relaxed_in": "r²SCAN", "before_relaxation": {"source": "a calculated one from the Alexandria database", "left_out_as_compressed": true, "compared_with": "the relaxed cell, which is over 3% larger"}}, "values": {"formation_energy_eV_per_atom": -1.46, "energy_above_hull_meV_per_atom": 0, "cohesive_energy_eV_per_atom": 4.75, "band_gap_eV": 0.0, "states_at_fermi_level_per_eV_per_atom": 0.35, "unenhanced_sommerfeld_coefficient_mJ_per_K2_per_mol_of_atoms": 0.83, "density_g_per_cm3": 5.19, "volume_Å3_per_atom": 25.38, "magnetic_order": "ferrimagnetic", "kind_of_order_is_decided_in_this_method": false, "net_moment_μB_per_formula_unit": 1.0, "formation_energy_with_spin_orbit_eV_per_atom": -1.459, "band_gap_with_spin_orbit_eV": 0.0, "states_at_fermi_level_with_spin_orbit_per_eV_per_atom": 0.37, "dimensions_of_bonding": 3, "is_polar": false, "nearest_neighbours_Å": {"Fe–S": 2.31, "U–S": 2.73, "Rb–S": 3.34}, "neighbours": {"Rb": "8 S (2 at 3.34, 4 at 3.44 and 2 at 3.74 Å)", "Fe": "4 S (2 at 2.31 and 2 at 2.40 Å) and 4 U at 3.28 Å [FeS₄ tetrahedron]", "U": "6 S (2 at 2.73 and 4 at 2.74 Å) and 4 Fe at 3.28 Å [US₆ octahedron, angles 86 to 94°]", "S1": "2 Fe at 2.40 Å (113° apart), 2 U at 2.73 Å and 2 Rb at 3.34 Å", "S2": "1 Fe at 2.31 Å, 2 U at 2.74 Å and 3 Rb (2 at 3.44 and 1 at 3.74 Å)"}, "shortest_distances_of_other_pairs_Å": {"Rb–Fe": 3.96}, "lowest_mixture_of_other_formulas": [{"formula": "Rb2U3S6", "space_group": "C2/m", "share_of_atoms": 0.611, "formation_energy_eV_per_atom": -1.841, "structure_is_from": "Alexandria"}, {"formula": "RbFe2S3", "space_group": "Cmcm", "share_of_atoms": 0.333, "formation_energy_eV_per_atom": -0.931, "structure_is_from": "the Materials Project"}, {"formula": "Fe", "share_of_atoms": 0.056}], "energy_above_that_mixture_meV_per_atom": -25}, "notes_on_the_results": {"notes": ["Through its 4 S, Fe shares edges with 4 U, and corners with 2 Fe (Fe–S–Fe 113°). Through its 6 S, U shares edges with 4 Fe and 2 U, and corners with 2 U (U–S–U 140°). That count leaves out Rb.", "The formation energy is relative to bcc Rb, ferromagnetic bcc Fe, α-U and orthorhombic S₈.", "The magnetic order is undecided, since the lowest states are too close to rank with confidence."]}, "run_times": {"relaxation_and_ground_state": ["The learned potential PET-OMat, first guess at the structure, which DFT may not use (12 atoms): 8 s on 4 vCPUs (AMD EPYC).", "r²SCAN single point, 3 runs (12 atoms, spin-polarised): from 2.4 min (120 k-points, light settings) to 4.7 min (48 k-points) on 4 vCPUs (Intel Xeon), summing to 10 min.", "r²SCAN single point, 6 runs (spin-polarised): from 42 s (12 atoms, 144 k-points, light settings) to 2.9 min (24 atoms, 72 k-points, light settings) on 16 vCPUs (Intel Xeon), summing to 11 min.", "r²SCAN relaxation (12 atoms, 144 k-points, spin-polarised, 7 steps): 4.3 min on 16 vCPUs (Intel Xeon).", "r²SCAN single point, 2 runs (12 atoms, 120 k-points, light settings): 16 s and 75 s (spin-polarised) on 4 vCPUs (Intel Xeon).", "r²SCAN single point, 4 runs (spin-polarised, light settings): from 17 s (12 atoms, 120 k-points) to 63 s (24 atoms, 72 k-points) on 16 vCPUs (Intel Xeon), summing to 2.0 min.", "r²SCAN single point with band energies, 2 runs (12 atoms, 288 k-points, spin-polarised): 1.8 min (bands at 160 k-points) and 1.8 min (bands at 16 k-points) on 16 vCPUs.", "r²SCAN single point with density of states (12 atoms, 81 k-points, 648-point k-mesh for the density of states, spin-polarised): 67 s on 16 vCPUs (Intel Xeon).", "r²SCAN+SOC single point with density of states (12 atoms, 81 k-points, 648-point k-mesh for the density of states): 2.2 min on 16 vCPUs (Intel Xeon).", "Together these used 7.2 vCPU-hours."]}}